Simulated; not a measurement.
{"formula": "BaPdZn6", "space_group": "P4/mmm", "property": "Bader charges", "method": {"name": "r²SCAN, with Bader's analysis of the density", "program": "our DFT code", "known_error": "In our tests on over 100 crystals, our DFT code's and VASP's mean charges of an element differed by 0.01 e in the median, and by about 0.3 e at most, in perchlorates, where our DFT code's match a calculation with all the electrons."}, "notes": ["Sites are numbered by element in the order of the structure's list, and are given only where an element's atoms differ by 0.05 e or more.", "A Bader charge is not an oxidation state: in a salt it's usually smaller, and in an alloy it also counts how the atoms share the space.", "Our own script averages the atoms' charges, and gives any maximum of the density on a bond between two like atoms of a non-metal or metalloid to those atoms.", "Electrons between the atoms, as in an electride, count as an atom's unless the density has a maximum there."], "values": {"mean_charges_e": {"Ba": 1.19, "Pd": -0.78, "Zn": -0.07}, "charges_of_unlike_sites_e": {"Zn1": -0.34, "Zn2": 0.07}, "mean_basin_volumes_Å3": {"Ba": 26.5, "Pd": 20.9, "Zn": 18.6}}, "structure": {"cell": {"a": 4.437, "c": 8.083}, "sites": [["Ba", "1a", 0, 0, 0], ["Pd", "1b", 0, 0, 0.5], ["Zn", "2h", 0.5, 0.5, 0.1712], ["Zn", "4i", 0, 0.5, 0.3381]], "relaxed_in": "r²SCAN", "starting_structure": "a calculated one from the Alexandria database"}, "ground_state": {"method": "r²SCAN", "program": "our DFT code", "energy_above_hull_meV_per_atom": 131, "magnetic_order": "none"}, "run_times": {"this_property": ["Our DFT code, r²SCAN single point with Bader charges (8 atoms, 512 k-points): 36 s on 4 vCPUs (Intel Xeon)."]}}